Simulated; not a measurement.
{"formula": "BaPt2GaGe", "space_group": "I4mm", "property": "electric field gradients and quadrupole couplings", "method": {"name": "r²SCAN", "program": "dft", "known_error": "These runs use's own PAW data, which differ from the ground state's."}, "notes": ["The gradients are for atoms at rest. Vzz is the tensor's principal value of largest size. A coupling is the size of eQVzz/h, for the isotope's tabulated quadrupole moment Q (Stone, IAEA, INDC(NDS)-0833, 2021).", "Spin–orbit coupling is left out, which can move the gradients at and beside Pt. In our tests it moved some heavy elements' by next to nothing, and Bi's in Bi₂Se₃ by over half.", "We haven't compared a gradient at Pt with measurement, so the known error doesn't cover it."], "caution": "Some of these results are doubtful; see the notes after them.", "values": {"sites": {"Ba": {"Vzz_1e21_V_per_m2": -12.0, "asymmetry": 0.0, "isotope": "137Ba", "quadrupole_coupling_size_MHz": 68.4, "highest_NQR_line_MHz": 34.2}, "Pt": {"Vzz_1e21_V_per_m2": 8.85, "asymmetry": 0.15, "Vzz_axis": "along c"}, "Ga": {"Vzz_1e21_V_per_m2": 4.99, "asymmetry": 0.0, "isotope": "69Ga", "quadrupole_coupling_size_MHz": 20.6, "highest_NQR_line_MHz": 10.3}, "Ge": {"Vzz_1e21_V_per_m2": 4.79, "asymmetry": 0.0, "isotope": "73Ge", "quadrupole_coupling_size_MHz": 22.7, "highest_NQR_line_MHz": 3.78}}}, "structure": {"cell": {"a": 4.463, "c": 11.088}, "sites": [["Ba", "2a", 0, 0, 0], ["Pt", "4b", 0, 0.5, 0.2471], ["Ga", "2a", 0, 0, 0.3522], ["Ge", "2a", 0, 0, 0.6446]], "relaxed_in": "r²SCAN", "starting_structure": "a calculated one from the Alexandria database"}, "ground_state": {"method": "r²SCAN", "program": "dft", "energy_above_hull_meV_per_atom": 89, "magnetic_order": "none"}, "notes_on_the_results": {"notes": ["At Pt, a coarser mesh of k-points changes the gradient by 9%.", "By Löwdin's projections in the DFT code, Pt's d orbitals hold 9.03 electrons, and dxy + dx²−y² − (dxz + dyz)/2 − dz² is −0.07, with z along the axis of Vzz. These counts move charge from anions to cations, so they compare only between sites with like neighbours, and to about 0.03 electron. A positive imbalance makes Vzz more positive, but uneven p orbitals, which aren't counted, often outweigh it.", "The gradient at Pt is what is left of large parts that cancel.", "At Ba, Ga and Ge, a coarser mesh of k-points may change the gradient by up to a quarter, or by 0.04 × 10²¹ V/m² where it is small."]}, "run_times": {"this_property": ["r²SCAN single point with electric field gradients (5 atoms, 3,888 k-points): 75 s on 4 vCPUs (Intel Xeon).", "r²SCAN single point with electric field gradients on a coarser k-mesh as a check (5 atoms, 1,600 k-points): 67 s on 4 vCPUs (Intel Xeon).", "r²SCAN single point (5 atoms, 864 k-points): 22 s on 4 vCPUs (AMD EPYC).", "Together these used 11 vCPU-minutes."]}}